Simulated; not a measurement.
{"formula": "Rb3Y2BiSe6", "space_group": "C2/m", "property": "spin–orbit splittings at the band edges", "method": {"name": "r²SCAN with spin–orbit coupling", "program": "dft", "known_error": "In our tests on 11 semiconductors with no atom heavier than tellurium, r²SCAN's split-off energies were typically 5% under the measured ones (in Carrier and Wei, arXiv:cond-mat/0403409), while its gaps are usually too narrow, and its spin splittings have had only one test against measurement (Sakano et al., arXiv:1205.3005)."}, "notes": ["The bands, and so the gap, were made self-consistent with spin–orbit coupling, with no atom moved.", "The crystal has an inversion, which with time reversal keeps every level twofold, so no band's spins are split.", "Coordinates of k are in the reciprocal axes of the conventional cell.", "The remaining notes are on the crystal's structure and ground state.", "Without spin–orbit coupling, the gap in r²SCAN+rVV10 of a compound of Pb, Bi or Po can be far wider than the real one, as it is in PbTe and Bi₂Te₃.", "With spin–orbit coupling a gap in r²SCAN+rVV10 is usually too narrow, so it needn't be nearer the real one than the gap without."], "values": {"r²SCAN_gap_without_the_coupling_eV": 2.82, "r²SCAN_gap_with_the_coupling_eV": 2.33, "valence_top_at": "near k = (0.21, 0.04, −0.08)", "conduction_bottom_at": "near k = (0.17, 0.04, −0.29)", "valence_spin_splitting_meV": 0, "valence_spin_splitting_coefficient_α_eV_Å": 0, "conduction_spin_splitting_meV": 0, "conduction_spin_splitting_coefficient_α_eV_Å": 0}, "structure": {"cell": {"a": 7.34, "b": 12.709, "c": 8.258, "beta": 107.22}, "sites": [["Rb", "2a", 0, 0, 0], ["Rb", "4g", 0, 0.3359, 0], ["Y", "4h", 0, 0.1669, 0.5], ["Bi", "2d", 0, 0.5, 0.5], ["Se", "4i", 0.2259, 0, 0.6991], ["Se", "8j", 0.2369, 0.3298, 0.7001]], "relaxed_in": "r²SCAN+rVV10", "starting_structure": "a calculated one from the Alexandria database"}, "ground_state": {"method": "r²SCAN+rVV10", "program": "dft", "energy_above_hull_meV_per_atom": 0, "magnetic_order": "none"}, "notes_on_the_results": {"notes": ["Without the coupling, the conduction edge at the zone-boundary point k = (0, 1, 0) has three levels within 584 meV. With it, the second pair of levels there lies 322 meV higher than the first, and the third 1.06 eV higher. The closest fit to one threefold level has a split-off energy of 810 meV, with the reverse of the coupling's sign in p orbitals. That doesn't count as a value, since levels so far apart may be unrelated, and fit by chance.", "Without the coupling, the valence edge isn't a threefold level that lies clear of the other bands, so it gets no split-off energy."]}, "run_times": {"this_property": ["r²SCAN single point, 2 runs (12 atoms): 14 s (3×3×3 k-mesh) and 47 s (5×5×5 k-mesh) on 4 vCPUs (Intel Xeon).", "r²SCAN single point with band energies, 2 runs (12 atoms, 3×3×3 k-mesh): 12 s (bands at 78 k-points) and 19 s (bands at 91 k-points) on 16 vCPUs (Intel Xeon).", "r²SCAN single point with band energies (12 atoms, 3×3×3 k-mesh, bands at 17 k-points): 25 s on 4 vCPUs (Intel Xeon).", "r²SCAN+SOC single point with band energies (12 atoms, 3×3×3 k-mesh, with a search for the band edges over many further k-points): 17 s on 16 vCPUs (Intel Xeon).", "Together these used 19 vCPU-minutes."]}}